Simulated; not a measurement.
{"formula": "CsDyS2", "space_group": "R-3m", "property": "Bader charges", "method": {"name": "r²SCAN+rVV10, with Bader's analysis of the density", "program": "our DFT code", "known_error": "In our tests on ten compounds of lanthanides with 4f in the core, our DFT code's charge on the lanthanide was 0.03 to 0.08 e higher than VASP's, and no other element's differed by more."}, "notes": ["A Bader charge is not an oxidation state: in a salt it's usually smaller, and in an alloy it also counts how the atoms share the space.", "Our own script averages the atoms' charges, and gives any maximum of the density on a bond between two like atoms of a non-metal or metalloid to those atoms.", "The remaining notes are on the crystal's structure and ground state.", "Dy is calculated as trivalent, with its 4f electrons held in the core, so their moment and levels are left out. Its PAW file is pslibrary's, regenerated with an added f projector that was set by agreement with VASP.", "The gap in r²SCAN+rVV10 is usually too narrow, but the 4f levels that are left out, above all Pr's and Tb's, can really lie inside a wide gap, and make the real one narrower still."], "values": {"mean_charges_e": {"Cs": 0.79, "Dy": 1.97, "S": -1.38}, "mean_basin_volumes_Å3": {"Cs": 34.7, "Dy": 15.9, "S": 31.7}}, "structure": {"cell": {"a": 4.052, "c": 24.061}, "sites": [["Cs", "3a", 0, 0, 0], ["Dy", "3b", 0, 0, 0.5], ["S", "6c", 0, 0, 0.2276]], "relaxed_in": "r²SCAN+rVV10", "starting_structure": "a calculated one from the Materials Project"}, "ground_state": {"method": "r²SCAN+rVV10", "program": "our DFT code", "energy_above_hull_meV_per_atom": 0, "magnetic_order_without_4f_moments": "none"}, "run_times": {"this_property": ["Our DFT code, r²SCAN+rVV10 single point with Bader charges (4 atoms, 392 k-points): 9 s on 4 vCPUs (AMD EPYC)."]}}